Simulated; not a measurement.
{"solid": "Nb5Si3", "about": "A crystal that was tested as a rival to conductors in their atomic layer deposition. It may be unstable, or no solid at these temperatures. It was relaxed from a database's structure, with no shaking. No other forms were searched, so this needn't be the lowest or the usual one.", "method": "Plane-wave PAW DFT, with no Hubbard U or spin–orbit coupling. rev-vdW-DF2 made the structures, and the other functionals are single points on those. Each energy had a search for lower electronic states, and is extrapolated to no smearing. optB88-vdW is close kin to rev-vdW-DF2, so their agreement shows little, and RPBE has no dispersion, which leaves layered and molecular crystals strained or unbound. Every functional's thermal terms come from rev-vdW-DF2's harmonic phonons (by phonopy), at a fixed volume, with no electronic, magnetic or configurational entropy. Melting, sublimation and other changes of phase are ignored.", "lab_check": "Against 26 measured enthalpies of formation of silicides and aluminides, the mean absolute error was 0.032 eV an atom (5.9% of the mean size) in rev-vdW-DF2, 0.046 (8.6%) in r²SCAN+rVV10, 0.049 (9.1%) in optB88-vdW and 0.026 (4.8%) in RPBE. In rev-vdW-DF2, 226 differences between them of over 0.1 eV an atom (0.29 on average) were 15% off, and 100% had the right sign. So rev-vdW-DF2 met our pass mark (0.07 eV an atom and 15%, with differences under 50% off and 85% right in sign). Other solids weren't checked.", "formation_in_eV_an_atom": {"from": "solid Nb and solid Si", "static_energy": {"rev-vdW-DF2": -0.654, "r²SCAN+rVV10": -0.751, "optB88-vdW": -0.591, "RPBE": -0.677}, "agreement_on_that": "The methods agree on the sign, and range over 0.16 eV an atom, or 24% of their mean.", "enthalpy_at_298_K": {"rev-vdW-DF2": -0.653, "r²SCAN+rVV10": -0.75, "optB88-vdW": -0.589, "RPBE": -0.675}, "free_energy_at_200_°C": {"rev-vdW-DF2": -0.625, "r²SCAN+rVV10": -0.722, "optB88-vdW": -0.562, "RPBE": -0.648}, "free_energy_at_300_°C": {"rev-vdW-DF2": -0.619, "r²SCAN+rVV10": -0.716, "optB88-vdW": -0.556, "RPBE": -0.642}, "free_energy_at_400_°C": {"rev-vdW-DF2": -0.613, "r²SCAN+rVV10": -0.71, "optB88-vdW": -0.55, "RPBE": -0.636}}, "in_rev-vdW-DF2": {"space_group": "I4/mcm (140)", "volume_in_Å³_an_atom": 16.1, "shortest_distances_in_Å": {"Nb–Nb": 2.858, "Nb–Si": 2.585, "Si–Si": 2.412}, "structure": {"cell": {"a_Å": 7.548, "b_Å": 7.548, "c_Å": 7.548, "alpha": 128.268, "beta": 128.268, "gamma": 76.192}, "fractional_positions": "Nb 0.5165 0.6847 0.5000; Nb 0.0165 0.5165 0.8319; Nb 0.6847 0.1847 0.1681; Nb 0.9835 0.4835 0.1681; Nb 0.1847 0.0165 0.5000; Nb 0.4835 0.3153 0.5000; Nb 0.8153 0.9835 0.5000; Nb 0.3153 0.8153 0.8319; Nb 0.0000 0.0000 0.0000; Nb 0.5000 0.5000 0.0000; Si 0.6295 0.1295 0.7590; Si 0.1295 0.3705 0.5000; Si 0.8705 0.6295 0.5000; Si 0.3705 0.8705 0.2410; Si 0.2500 0.2500 0.0000; Si 0.7500 0.7500 0.0000"}, "phonons": {"atoms_in_the_supercell": 64, "highest_in_cm⁻¹_with_no_LO–TO_splitting": 462, "zero_point_energy_in_eV_an_atom": 0.046, "entropy_at_298_K_in_J/K_a_mole_of_formula_units": 196.2}}, "run_times": ["rev-vdW-DF2 relaxation of a crystal (16 atoms): 17 s on 16 vCPUs (AMD EPYC).", "rev-vdW-DF2 single point, with a search for lower electronic states (16 atoms): 26 s on 16 vCPUs (AMD EPYC).", "r²SCAN+rVV10 single point, with a search for lower electronic states (16 atoms): 43 s on 16 vCPUs (AMD EPYC).", "optB88-vdW single point, with a search for lower electronic states (16 atoms): 29 s on 16 vCPUs (AMD EPYC).", "RPBE single point, with a search for lower electronic states (16 atoms): 21 s on 16 vCPUs (AMD EPYC).", "rev-vdW-DF2 forces for phonopy's finite displacements, in the DFT code (64 atoms): 129 s on 16 vCPUs (AMD EPYC)."]}